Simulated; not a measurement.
{"series": "Sb in place of the Si on the dangling bonds in a stack of Si₂N₂O on Si(001)", "what_changes": "the site", "about": "These values are gathered from the members' own records, and the series may have further members that aren't given here. A pair of members is compared in the methods that have both. The methods disagree on it if two put it in opposite orders, each by more than any stated margin, and it's otherwise too close to tell if one is within that margin. Signs are counted likewise. A percentage is null where the mean size is within the margin. Agreement between methods doesn't show that they're right.", "quantities": [{"quantity": "the energy that passivation takes up, in eV, with atoms exchanged with their elements and the Fermi level at mid-gap in Si", "methods_and_checks": ["Plane-wave PAW DFT, with waves that fade out about a cutoff of 510 eV and end at 561, the one k-point (¼, ¼, ¼) and 0.01 eV of Gaussian smearing. The meta-GGA r²SCAN and the screened hybrid HSE06 each relaxed all the atoms, at a fixed lattice. The learned potential PET-MAD proposed the forms. Each defect is in its lowest held charge, and a group such as OH is whole unless a note says otherwise. A layer's band edges are calculated apart, in the same functional on a k-mesh, and lined up by the potential at its inner atoms. They are the bulk material's, and lack a thin layer's confinement, though a monolayer's are those of the lone sheet. A crystal's have r²SCAN's shift from spin–orbit coupling, which nothing else has, and a glass's lie in the tails of its bands. Against 10 measured activation energies of H₂'s reaction with dangling bonds and of the H's loss, with zero-point terms, HSE06 was 0.35 eV off on average (16% of their size). That missed our marks, but beat predicting no change between like cases. The others' mean misses were: HISS 0.36 eV (17%), r²SCAN 0.39 eV (18%). At the Si and Ge of a channel, its barriers counted from H₂ in the gas were on average 0.33 eV too low (21%), and its energies to free an H atom 0.48 eV too high (18%). Some of the measured barriers count from H₂ dissolved in the oxide, which could move that first error by 0.1 eV (6%) either way. Those are all in Si, SiGe, SiC or SiO₂, and no other material's, passivant's or step's energy was checked. r²SCAN's anharmonic X–H stretches were on average 2.6% from 12 measured ones, some of them on free surfaces. That failed our check, as it did no better between like cases than predicting no change. Against 10 measured levels of dangling bonds at Si and SiC under SiO₂, HSE06 was 0.58 eV off on average (28% of the gap). That failed our check, as it did no better between like cases than predicting no change. On Si its +1/0 levels were on average 0.31 eV too low (28%), and its 0/−1 levels 0.13 eV too high (12%). On SiC those of a C adatom over a second-layer C, which may not be the measured centre, were 2.01 eV too high (62%). Against 46 measured levels of main-group defects in bulk crystals, placed in the middle of such stacks' channels, HSE06 gave a value for 43, and was 0.13 eV off on average (7% of the gap). That missed our marks, but beat predicting no change between like cases. Against 24 measured levels of transition metals placed likewise, HSE06 was 0.18 eV off on average (13% of the gap). That passed our check. Against 9 measured levels in insulators, which are less surely assigned, HSE06 gave a value for 7, and was 0.54 eV off on average (8% of the insulator's calculated gap), mostly too low. That missed our marks, but beat predicting no change between like cases. Against 36 measured valence offsets at insulators, HSE06 was 0.73 eV off on average (36% of their size), mostly too low. That missed our marks, but beat predicting no change between like cases. HSE06's isotropic hyperfine couplings were a median of 22% from 9 measured ones. That missed our marks, but beat predicting no change between like cases."], "members": [{"member": "a dangling bond on Si, backed by three Si, at H120, 1.0 Å into the Si from interface 2, Si(001) under Si₂N₂O", "HSE06": -0.97, "HISS": -1.07, "r²SCAN": -0.94}, {"member": "a dangling bond on Si, backed by two N and one O, at H176, 3.4 Å into the amorphous Si₂N₂O from interface 2, Si(001) under Si₂N₂O", "note": "At mid-gap HSE06 has the charge +1 when bare, and 0 with the passivant.", "HSE06": 2.87, "HISS": 3.11, "r²SCAN": 2.6}], "agreement": {"margin": 0.05, "all methods": {"on_each_member's_sign": {"agree": 2, "disagree": 0}, "on_each_pair's_order": {"agree": 1, "disagree": 0}}, "HISS against HSE06": {"on_each_member's_sign": {"agree": 2, "disagree": 0}, "on_each_pair's_order": {"agree": 1, "disagree": 0}, "mean_difference": 0.07, "mean_absolute_difference_as_percent_of_the_mean_size": 8.9, "mean_absolute_difference_in_changes_between_members_as_percent_of_their_mean_size": 8.9}, "r²SCAN against HSE06": {"on_each_member's_sign": {"agree": 2, "disagree": 0}, "on_each_pair's_order": {"agree": 1, "disagree": 0}, "mean_difference": -0.12, "mean_absolute_difference_as_percent_of_the_mean_size": 7.8, "mean_absolute_difference_in_changes_between_members_as_percent_of_their_mean_size": 7.8}}}]}